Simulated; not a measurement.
{"title": "A matched pair for the selective deposition of Mo: MoO₂(acac)₂, with no inhibitor, on oxidised Cu and on Si₃N₄", "precursor": "MoO₂(acac)₂ [bis(acetylacetonato)dioxomolybdenum]", "co-reactant": "H₂ [hydrogen]", "series": ["Selective deposition: MoO₂(acac)₂ [bis(acetylacetonato)dioxomolybdenum], with no inhibitor, on two surfaces. The first is each member in turn, and the second is amorphous Si₃N₄ with 4.3 NH₂ and 4.3 NH per nm²"], "method": "Plane-wave PAW DFT, on periodic slabs. Learned potentials quenched any glass and proposed the poses and paths, and r²SCAN+rVV10 refined the lowest, so it gives the structures, bond lengths and charges. The other functionals' energies are single points on those structures, with hybrids only where the slab has a gap. A lower pose or path may exist, and only a few sorts of first reaction were searched.", "known_errors": "Such calculations failed our test of whether they predict a measured selectivity. A kinetic rule, which we fixed beforehand, turned their energies into a call of growth on one surface, on the other, or with no selectivity. It was right for 22 of 50 published cases (44%), where always saying “no selectivity” is right for 25. Of the 25 selective cases it got 6 and had 3 backwards, and it called 9 of the other 25 selective. Where all the functionals agreed it was right for 19 of 38. On 24 further cases it got 11, as does that same guess. This tests the slabs, the energies and that rule together, and says nothing of any one energy's accuracy. The simpler comparisons of rates that are given here weren't tested themselves, and neither they nor the methods' agreement should be read as a forecast of whether or where a film grows. Each surface is one small, ideal patch, which is taken to stay as it is. A rate is that of the most reactive site that was found, however scarce, so a face with few such sites can seem as reactive as one with many. Steps, grain boundaries, dirt, later reactions, the precursor's decomposition in the gas and the growth of nuclei are left out, so a ratio of first steps' rates isn't a film's selectivity. This method's transition states missed our check against measurements: r²SCAN+rVV10 put 18 of 19, mostly of small molecules on silicon and metals, lower against the gas than experiments do, and was off by 0.38 eV on average (76% of their mean size, or 3.7 decades in a rate at 250 °C), and rev-vdW-DF2 by 0.30 eV (59%). A second check judged r²SCAN+rVV10's mean errors by pass marks that we fixed beforehand. Its measurements are mostly of small molecules, and its desorptions mostly of weakly bound ones, near 200 K. The 55 free-energy barriers to desorption from metals were 22% off, mostly too high, which passes, but is no better than guessing one value for all (rev-vdW-DF2 was 30% off, mostly too low, and misses). Without Au and Ag r²SCAN+rVV10's error is 32%, which would miss. The 31 on bare oxides and graphite were 18% off, which passes (rev-vdW-DF2 was 29% off, and misses). The 20 prefactors of desorption were 1.5 decades off, mostly too high, which only just passes, but is no better than guessing one value for all. The 16 free-energy barriers to a first reaction on metals were 26% off, mostly too low, which misses (rev-vdW-DF2 was 26% off, mostly too low, and misses). The 14 free-energy barriers to a layer's decomposition on metals were 51% off, mostly too high, which misses, and is no better than guessing one value for all (rev-vdW-DF2 was 50% off, and misses). The worst was four times too high, in a perfect layer that left its fragments no free site, and 3 more layers gave no value. The 10 chances that a precursor reacts at a collision were 4.2 decades off, too high in 8, which misses, and is no better than guessing one value for all (rev-vdW-DF2 was 4.0 decades off, too high in 8, and misses). About half of those references are our estimates from the dose that saturates a face, whereas the calculation is for its best site. The 12 chances that H₂ or CH₄ reacts at a collision with a metal were 1.6 decades off, too high in 12, which passes (rev-vdW-DF2 was 1.0 decades off, too high in 10, and passes). The 43 full layers' densities were 27% off, which misses. On metals the outcome was right for 42 of 43 molecules that react on heating, and 18 of 27 that leave whole, which misses. Another 5 of its slowest cases hadn't ended. No rate was checked for a precursor of Mo, Ru or Hf, on a native oxide, or for any precursor on a layer. The Si₃N₄ slab isn't in its lowest form. The values here count from the slab as it was prepared, unless they say otherwise.", "definitions": "Energies are electronic ones, in eV, with no zero-point term. A binding energy, a top and a reaction energy count from the surface and the molecule apart, and are negative where they lie lower. A reaction's top is its highest saddle, or what stands in for one, and its products may lie higher still. Its barrier is that top above the whole molecule's bound state, as it's given. No barrier was searched between that state and the gas or a path's start, so the desorption barrier is taken as the binding's size. A reaction's values are those of the site where its path was followed, and its product may lie lower at another. A table of the fastest reaction's rates takes each method's own fastest at each temperature. A star marks what is bound to the surface, and ·H a molecule or ligand that has taken up a hydrogen.", "rates": {"about": "Rates are by transition-state theory, from each named method's energies on r²SCAN+rVV10's structures, with a value for each temperature. The spread is the range of the methods' logarithms. rev-vdW-DF2 and optB88-vdW are close kin, so their agreement shows little. Gases are ideal, with their translation, rigid rotation, symmetry number and spin. Calculated vibrations are r²SCAN+rVV10's harmonic ones, of the whole molecule and of the surface's light atoms that it engages. A small imaginary one counts as real, and any under 50 cm⁻¹ is raised to that. Estimated vibrations come from a rule of ours, which turns a gas's rigid motions into soft vibrations and is fitted to calculated ones, so their prefactors are only typical ones. On 919 calculated states, most of them outside that fit, it misses the free energy's thermal part by 12% on average (about 13-fold in a rate at 280 °C), and by far more with bulky ligands, so it's shifted to match a like calculated state where there is one. Where H₂ meets a precursor's fragment, the estimate for a top or an added product is instead the median of the like calculated ones, which misses those by 7% on average. Every site is taken to cover 0.2 nm², to match the calculated one, to ignore its neighbours and to trap each molecule that strikes it while it's empty. Desorption follows from that by detailed balance. “At once” marks a constant over kT/h, about 10¹³ s⁻¹, where this theory fails and no spread is given. A reaction's rate is how fast an unreacted site is converted for good, if that were its only reaction. A product can fall back until its by-product leaves, or until a further step uses it up, which is assumed to take a second. Only the time that a site spends unreacted is counted, so a rate can exceed that step's. The rate includes the wait for a molecule, so it can't exceed the collisions, and methods that all reach that limit may still differ on the barrier. Tunnelling, other conformers and a weakly bound molecule's free gliding are left out, so the spread isn't the whole error. These are single steps on an ideal face, and not rates of growth.", "celsius": [150, 250, 350], "pressures_Pa": {"precursor": 10, "co-reactant": 100}}, "surfaces": {"oxidised Cu": {"is": "Cu₂O(100) with 5.6 bridging OH per nm² (a model of copper's native oxide)", "note": "A real native oxide is disordered, can have Cu(II) at its top, and has the metal beneath it. This slab has none of those, and no Cu that lacks a bond.", "slab's_band_edges_from_the_vacuum_eV": {"r²SCAN+rVV10": {"highest_filled": -4.16, "lowest_empty": -3.0}, "HSE06-D3(BJ)": {"highest_filled": -4.9, "lowest_empty": -2.51}}}, "Si₃N₄": {"is": "amorphous Si₃N₄ with 4.3 NH₂ and 4.3 NH per nm²", "note": "This is one patch of 1.2 nm² of one glass, whose sites differ from each other and from other patches'. Its top has tetrahedra that share an edge, which may be unusually reactive.", "slab's_band_edges_from_the_vacuum_eV": {"r²SCAN+rVV10": {"highest_filled": -4.53, "lowest_empty": -0.76}, "HSE06-D3(BJ)": {"highest_filled": -5.15, "lowest_empty": -0.75}}}}, "precursor_on_the_clean_surfaces": {"oxidised Cu": {"cell": "1.43 nm², 120 atoms before the gas, 1×1 k-points and 540 eV", "doubts": ["Some of these results are doubtful; see the notes after them."], "whole_molecule": {"held_by": "2 bonds between its O and the face's Cu and 4 hydrogen bonds between its O and the face's H", "shortest_distances_Å": {"its O to the face's Cu": 2.1, "its O to the face's H": 1.92}, "its_most_stretched_bond": "Mo–O, by 6%", "bader_charge_of_the_bound_molecule_e": -0.46, "binding_energy_eV": {"r²SCAN+rVV10": -1.7, "rev-vdW-DF2": -1.15, "optB88-vdW": -1.5, "HSE06-D3(BJ)": -1.34, "spread": "0.55 eV (32%)"}, "vibrations": "calculated", "desorption": {"log10_prefactor_per_second_at_250_C": 20.7, "log10_rate_constant_per_second": {"r²SCAN+rVV10": [1.5, 5.2, 7.7], "rev-vdW-DF2": [8.0, 10.4, 12.1], "optB88-vdW": [3.9, 7.1, 9.3], "HSE06-D3(BJ)": [5.8, 8.6, 10.6], "spread": [6.5, 5.2, 4.4]}}}, "fastest_reaction_by_r²SCAN+rVV10_at_250_C": {"equation": "O–H* + MoO₂(acac)₂ → O–MoO₂(acac)* + Hacac", "doubts": ["Some of these results are doubtful; see the notes after them."], "sort": "exchange of its acac with the face's O–H", "lengths_at_its_top_Å": {"O–H, parting": 0.98, "H–O, forming": 1.83, "Mo–O, forming": 2.2}, "barrier_eV": {"r²SCAN+rVV10": 0.72, "rev-vdW-DF2": 0.59, "optB88-vdW": 0.55, "HSE06-D3(BJ)": 0.3, "spread": "0.42 eV (58%)"}, "top_eV": {"r²SCAN+rVV10": -0.97, "rev-vdW-DF2": -0.56, "optB88-vdW": -0.95, "HSE06-D3(BJ)": -1.04, "spread": "0.48 eV (49%)"}, "reaction_energy_with_the_by_product_in_the_gas_eV": {"r²SCAN+rVV10": -0.83, "rev-vdW-DF2": -0.61, "optB88-vdW": -0.74, "HSE06-D3(BJ)": -0.95, "spread": "0.34 eV (41%)"}, "desorption_barrier_of_the_by_product_eV": {"r²SCAN+rVV10": 0.77, "rev-vdW-DF2": 0.64, "optB88-vdW": 0.84, "HSE06-D3(BJ)": 0.76, "spread": "0.20 eV (26%)"}, "vibrations": "calculated", "log10_prefactor_per_second_at_250_C": 12.9, "notes_on_the_results": {"doubts": ["Another proposed path, which might be lower, came to nothing in DFT.", "One of its bonds parts where no saddle was located, so its saddle is that of another stage.", "On its path the molecule comes near its periodic image, so the values include that contact."]}}, "log10_rate_of_the_fastest_reaction_per_site_per_second": {"r²SCAN+rVV10": [3.9, 4.0, 3.4], "rev-vdW-DF2": [2.1, 0.9, 0.2], "optB88-vdW": [4.1, 4.0, 3.2], "HSE06-D3(BJ)": [4.2, 4.1, 3.7], "spread": [2.1, 3.2, 3.5]}, "other_reactions": [{"equation": "O–H* + MoO₂(acac)₂ → O–MoO(OH)(acac)₂*", "doubts": ["Some of these results are doubtful; see the notes after them."], "r²SCAN+rVV10": {"top_eV": -0.34, "reaction_energy_eV": -1.53}, "notes_on_the_results": {"doubts": ["At 250 °C its product mostly falls back.", "Its saddle is DFT's version of a proposed path's top, and wasn't joined to the reactants and the product, so a higher one may lie on the way.", "Its reaction energy is that of a lower form of the product, to which no way was calculated."]}}], "notes_on_the_results": {"doubts": ["The bound molecule comes within 2.6 Å of its periodic image, so its energy includes that contact.", "D3's coefficients for Mo switch near these structures, by a step of about 0.13 eV for each such atom, so HSE06-D3(BJ)'s values are less sure."]}}, "Si₃N₄": {"cell": "2.33 nm², 210 atoms before the gas, 1×1 k-points and 540 eV", "doubts": ["Some of these results are doubtful; see the notes after them."], "whole_molecule": {"held_by": "1 hydrogen bond between its O and the face's H", "shortest_distances_Å": {"its O to the face's H": 2.16}, "bader_charge_of_the_bound_molecule_e": -0.04, "binding_energy_eV": {"r²SCAN+rVV10": -1.21, "rev-vdW-DF2": -1.01, "optB88-vdW": -1.36, "HSE06-D3(BJ)": -1.36, "spread": "0.35 eV (29%)"}, "vibrations": "calculated", "desorption": {"log10_prefactor_per_second_at_250_C": 19.5, "log10_rate_constant_per_second": {"r²SCAN+rVV10": [6.3, 8.9, 10.6], "rev-vdW-DF2": [8.6, 10.7, 12.1], "optB88-vdW": [4.5, 7.4, 9.3], "HSE06-D3(BJ)": [4.5, 7.4, 9.3], "spread": [4.1, 3.3, 2.8]}}}, "fastest_reaction_by_r²SCAN+rVV10_at_250_C": {"equation": "N–H* + MoO₂(acac)₂ → N–MoO₂(acac)* + Hacac", "doubts": ["Some of these results are doubtful; see the notes after them."], "sort": "exchange of its acac with the face's N–H", "lengths_at_its_top_Å": {"N–H, parting": 1.5, "H–O, forming": 1.1, "Mo–N, forming": 2.06}, "barrier_eV": {"r²SCAN+rVV10": 0.72, "rev-vdW-DF2": 0.68, "optB88-vdW": 0.71, "HSE06-D3(BJ)": 0.66, "spread": "0.06 eV (8%)"}, "top_eV": {"r²SCAN+rVV10": -0.49, "rev-vdW-DF2": -0.33, "optB88-vdW": -0.65, "HSE06-D3(BJ)": -0.7, "ωB97M-V": -0.49, "spread": "0.37 eV (76%)"}, "reaction_energy_with_the_by_product_in_the_gas_eV": {"r²SCAN+rVV10": -0.03, "rev-vdW-DF2": -0.05, "optB88-vdW": -0.16, "HSE06-D3(BJ)": -0.38, "ωB97M-V": -0.02, "spread": "0.36 eV"}, "the_same_with_the_product_settled_to_a_lower_form_which_the_rates_do_not_use_eV": {"r²SCAN+rVV10": -0.21, "rev-vdW-DF2": -0.21, "optB88-vdW": -0.33, "HSE06-D3(BJ)": -0.59, "ωB97M-V": -0.25, "spread": "0.38 eV (181%)"}, "desorption_barrier_of_the_by_product_eV": {"r²SCAN+rVV10": 0.81, "rev-vdW-DF2": 0.62, "optB88-vdW": 0.84, "HSE06-D3(BJ)": 0.69, "ωB97M-V": 0.86, "spread": "0.24 eV (30%)"}, "vibrations": "calculated", "log10_prefactor_per_second_at_250_C": 12.6, "notes_on_the_results": {"doubts": ["Another proposed path, which might be lower, came to nothing in DFT."]}}, "log10_rate_of_the_fastest_reaction_per_site_per_second": {"r²SCAN+rVV10": [3.0, 1.9, 1.1], "rev-vdW-DF2": [1.2, 0.4, -0.2], "optB88-vdW": [4.0, 3.3, 2.4], "HSE06-D3(BJ)": [4.1, 3.7, 2.8], "spread": [2.9, 3.3, 3.0]}, "other_reactions": [{"equation": "N–H* + MoO₂(acac)₂ → N–MoO(OH)(acac)₂*", "doubts": ["Some of these results are doubtful; see the notes after them."], "r²SCAN+rVV10": {"top_eV": -0.32, "reaction_energy_eV": -0.7}, "notes_on_the_results": {"doubts": ["At 250 °C its product mostly falls back.", "Its reaction energy is that of a lower form of the product, to which no way was calculated."]}}], "notes_on_the_results": {"doubts": ["D3's coefficients for Mo switch near these structures, by a step of about 0.13 eV for each such atom, so HSE06-D3(BJ)'s values are less sure."]}}}, "co_reactant_on_the_clean_surface": {"oxidised Cu": {"cell": "1.43 nm², 120 atoms before the gas, 1×1 k-points and 540 eV", "whole_molecule": {"held_by": "no bond or hydrogen bond, going by distances", "shortest_distances_Å": {"its H to the face's Cu": 3.04}, "bader_charge_of_the_bound_molecule_e": -0.01, "binding_energy_eV": {"r²SCAN+rVV10": -0.09, "rev-vdW-DF2": -0.07, "optB88-vdW": -0.09, "HSE06-D3(BJ)": -0.1, "spread": "0.03 eV"}, "vibrations": "calculated", "desorption": {"log10_prefactor_per_second_at_250_C": 12.2, "log10_rate_constant_per_second": {"r²SCAN+rVV10": [12.2, 12.3, 12.2], "rev-vdW-DF2": [12.5, 12.4, 12.4], "optB88-vdW": [12.2, 12.2, 12.2], "HSE06-D3(BJ)": [12.1, 12.1, 12.1], "spread": [0.4, 0.3, 0.3]}}}, "fastest_reaction_by_r²SCAN+rVV10_at_250_C": {"equation": "OH* + H₂ → H* + H₂O", "sort": "condensation of its H–H with the face's O–H group", "lengths_at_its_top_Å": {"H–H, parting": 0.88, "H–O, forming": 1.52, "Cu–H, forming": 1.6}, "barrier_eV": {"r²SCAN+rVV10": 1.02, "rev-vdW-DF2": 1.06, "optB88-vdW": 1.12, "HSE06-D3(BJ)": 1.07, "spread": "0.10 eV (10%)"}, "reaction_energy_with_the_by_product_in_the_gas_eV": {"r²SCAN+rVV10": 0.1, "rev-vdW-DF2": 0.08, "optB88-vdW": 0.18, "HSE06-D3(BJ)": 0.02, "spread": "0.16 eV (160%)"}, "desorption_barrier_of_the_by_product_eV": "The products lie under 0.1 eV higher apart than where the path ended, which may be a strained state.", "vibrations": "calculated", "log10_prefactor_per_second_at_250_C": 10.5}, "log10_rate_of_the_fastest_reaction_per_site_per_second": {"r²SCAN+rVV10": [-7.4, -5.2, -3.7], "rev-vdW-DF2": [-8.1, -5.8, -4.2], "optB88-vdW": [-8.5, -6.1, -4.4], "HSE06-D3(BJ)": [-7.8, -5.5, -4.0], "spread": [1.1, 0.9, 0.7]}, "other_reactions": [{"equation": "H₂ → H* + H*", "doubts": ["Some of these results are doubtful; see the notes after them."], "notes_on_the_results": {"doubts": ["At 250 °C its product mostly falls back.", "A stretch of its way has no located saddle, and a higher one may lie there.", "A path with a saddle 0.29 eV lower was passed over, for its poorer product or its other stages."]}}]}}, "co_reactant_on_what_the_precursor_leaves_at_250_C": {"oxidised Cu": {"the_fragment": "It's the product of O–H* + MoO₂(acac)₂ → O–MoO₂(acac)* + Hacac. The fragment is taken as given. By r²SCAN+rVV10 at 250 °C and 10 Pa it forms at 10^4.0 s⁻¹ for each site. That first reaction has doubts of its own. An atom that is called the face's may be the fragment's.", "cell": "1.43 nm², 136 atoms before the gas, 1×1 k-points and 540 eV", "whole_molecule": {"held_by": "no bond or hydrogen bond, going by distances", "shortest_distances_Å": {"its H to the face's Cu": 2.83}, "bader_charge_of_the_bound_molecule_e": -0.01, "binding_energy_eV": {"r²SCAN+rVV10": -0.12, "rev-vdW-DF2": -0.09, "optB88-vdW": -0.12, "HSE06-D3(BJ)": -0.13, "spread": "0.04 eV (33%)"}, "vibrations": "calculated", "desorption": {"log10_prefactor_per_second_at_250_C": 13.2, "log10_rate_constant_per_second": {"r²SCAN+rVV10": [12.9, 13.0, 13.0], "rev-vdW-DF2": ["at once", "at once", "at once"], "optB88-vdW": [12.9, 12.9, 13.0], "HSE06-D3(BJ)": [12.7, 12.8, 12.9]}}}, "fastest_reaction_by_r²SCAN+rVV10_at_250_C": {"equation": "MoO₂(acac)* + H₂ → MoHO₂* + Hacac", "sort": "transfer of its hydrogen to the fragment's acac", "lengths_at_its_top_Å": {"H–H, parting": 0.94, "H–O, forming": 1.3, "Mo–H, forming": 1.91}, "barrier_eV": {"r²SCAN+rVV10": 1.19, "rev-vdW-DF2": 1.17, "optB88-vdW": 1.24, "HSE06-D3(BJ)": 1.24, "spread": "0.07 eV (6%)"}, "top_eV": {"r²SCAN+rVV10": 1.08, "rev-vdW-DF2": 1.07, "optB88-vdW": 1.12, "HSE06-D3(BJ)": 1.1, "spread": "0.05 eV (5%)"}, "reaction_energy_with_the_by_product_in_the_gas_eV": {"r²SCAN+rVV10": 1.54, "rev-vdW-DF2": 1.33, "optB88-vdW": 1.58, "HSE06-D3(BJ)": 1.31, "spread": "0.27 eV (18%)"}, "desorption_barrier_of_the_by_product_eV": {"r²SCAN+rVV10": 0.95, "rev-vdW-DF2": 0.72, "optB88-vdW": 0.92, "HSE06-D3(BJ)": 0.82, "spread": "0.23 eV (24%)"}, "vibrations": "calculated", "log10_prefactor_per_second_at_250_C": 11.1}, "log10_rate_of_the_fastest_reaction_per_site_per_second": {"r²SCAN+rVV10": [-9.8, -7.0, -5.2], "rev-vdW-DF2": [-9.4, -6.9, -5.2], "optB88-vdW": [-10.3, -7.4, -5.6], "HSE06-D3(BJ)": [-9.8, -7.1, -5.4], "spread": [0.9, 0.5, 0.4]}, "other_reactions": [{"equation": "MoO₂(acac)* + H₂ → MoHO(OH)(acac)*", "doubts": ["Some of these results are doubtful; see the notes after them."], "r²SCAN+rVV10": {"top_eV": 1.17, "reaction_energy_eV": 0.13}, "notes_on_the_results": {"doubts": ["At 250 °C its product mostly falls back.", "Its reaction energy is that of a lower form of the product, to which no way was calculated."]}}]}, "Si₃N₄": {"the_fragment": "It's the product of N–H* + MoO₂(acac)₂ → N–MoO₂(acac)* + Hacac. The fragment is taken as given. By r²SCAN+rVV10 at 250 °C and 10 Pa it forms at 10^1.9 s⁻¹ for each site. That first reaction has doubts of its own. An atom that is called the face's may be the fragment's.", "cell": "2.33 nm², 226 atoms before the gas, 1×1 k-points and 540 eV", "whole_molecule": {"held_by": "no bond or hydrogen bond, going by distances", "shortest_distances_Å": {"its H to the face's N": 2.73}, "bader_charge_of_the_bound_molecule_e": -0.01, "binding_energy_eV": {"r²SCAN+rVV10": -0.07, "rev-vdW-DF2": -0.06, "optB88-vdW": -0.09, "HSE06-D3(BJ)": -0.08, "ωB97M-V": -0.08, "spread": "0.03 eV"}, "vibrations": "calculated", "desorption": {"log10_rate_constant_per_second": {"r²SCAN+rVV10": ["at once", "at once", "at once"], "rev-vdW-DF2": ["at once", "at once", "at once"], "optB88-vdW": ["at once", "at once", "at once"], "HSE06-D3(BJ)": ["at once", "at once", "at once"], "ωB97M-V": ["at once", "at once", "at once"]}}}, "fastest_reaction_by_r²SCAN+rVV10_at_250_C": {"equation": "MoO₂(acac)* + H₂ → MoHO₂* + Hacac", "sort": "transfer of its hydrogen to the fragment's acac", "lengths_at_its_top_Å": {"H–H, parting": 0.94, "H–O, forming": 1.29, "Mo–H, forming": 1.92}, "barrier_eV": {"r²SCAN+rVV10": 1.35, "rev-vdW-DF2": 1.3, "optB88-vdW": 1.36, "HSE06-D3(BJ)": 1.35, "ωB97M-V": 1.52, "spread": "0.22 eV (16%)"}, "top_eV": {"r²SCAN+rVV10": 1.28, "rev-vdW-DF2": 1.24, "optB88-vdW": 1.28, "HSE06-D3(BJ)": 1.27, "ωB97M-V": 1.44, "spread": "0.20 eV (16%)"}, "reaction_energy_with_the_by_product_in_the_gas_eV": {"r²SCAN+rVV10": 1.28, "rev-vdW-DF2": 1.13, "optB88-vdW": 1.38, "HSE06-D3(BJ)": 1.12, "ωB97M-V": 1.2, "spread": "0.26 eV (20%)"}, "desorption_barrier_of_the_by_product_eV": {"r²SCAN+rVV10": 0.21, "rev-vdW-DF2": 0.07, "optB88-vdW": 0.29, "HSE06-D3(BJ)": 0.15, "ωB97M-V": 0.17, "spread": "0.22 eV (105%)"}, "vibrations": "calculated", "log10_prefactor_per_second_at_250_C": 10.8}, "log10_rate_of_the_fastest_reaction_per_site_per_second": {"r²SCAN+rVV10": [-12.2, -9.2, -7.2], "rev-vdW-DF2": [-11.8, -8.9, -6.9], "optB88-vdW": [-12.2, -9.2, -7.2], "HSE06-D3(BJ)": [-12.1, -9.1, -7.1], "ωB97M-V": [-14.2, -10.8, -8.5], "spread": [2.4, 1.9, 1.6]}, "other_reactions": [{"equation": "MoO₂(acac)* + H₂ → MoHO(OH)(acac)*", "r²SCAN+rVV10": {"top_eV": 1.42, "reaction_energy_eV": 0.31}, "notes_on_the_results": {"doubts": ["At 250 °C its product mostly falls back."]}}]}}, "comparison": {"about": "These are calculated steps on ideal slabs, and no forecast of whether or where a film grows, even where the methods agree. A rule that we built on such steps called 22 of 50 published cases of selective deposition rightly (44%), where always saying “no selectivity” gets 25. What follows comes from the same states as the rates above. The precursor's uptake is how often an empty site gains it for at least a second. Where the bound molecule stays that long, every collision is assumed to count, less any that a calculated saddle before that state turns back. Otherwise it's the collisions times the chance of its likeliest reaction that leaves its central atom there. It has a range where a product can fall back or carry that atom off, or where the whole molecule, if it ignored its neighbours, would fill most sites but leaves within a second, as the further step that uses that state up takes a second or no time. Where r²SCAN+rVV10 has a by-product leave within that second, its calculated exit is the further step, and gives no range.", "log10_of_the_precursor's_uptake_on_oxidised Cu_over_that_on_Si₃N₄": {"r²SCAN+rVV10": [1.2, 2.2, 2.3], "rev-vdW-DF2": [0.9, 0.6, 0.4], "optB88-vdW": [0.1, 0.7, 0.9], "HSE06-D3(BJ)": [0.0, 0.4, 1.0], "spread": [1.2, 1.8, 1.9]}, "at_250_C": "By r²SCAN+rVV10, on oxidised Cu the precursor is taken up by reacting (O–H* + MoO₂(acac)₂ → O–MoO₂(acac)* + Hacac), at about 10^4 s⁻¹. On oxidised Cu part of that reaction's way has no calculated top, so the rate may be too high. On Si₃N₄ the precursor is taken up by reacting (N–H* + MoO₂(acac)₂ → N–MoO₂(acac)* + Hacac), at about 10^2 s⁻¹. On Si₃N₄ that reaction may have an easier way than the one that is given, so the rate may be too low. Its calculated uptake is at least tenfold faster on oxidised Cu by r²SCAN+rVV10, but within tenfold on the two by rev-vdW-DF2, optB88-vdW and HSE06-D3(BJ). It's over 1 s⁻¹ on both by all 4 methods."}, "run_times": {"about": "Measured hours of all the calculations that this pair draws on, most of which other records share. A card is a GPU.", "programs": ["dft", "dft", "PET-MAD-S 1.6.0", "dft-python", "simple-dftd3 1.7"], "r²SCAN+rVV10": {"core_hours": 1366.04}, "rev-vdW-DF2": {"core_hours": 43.42}, "optB88-vdW": {"core_hours": 35.15}, "HSE06-D3(BJ)": {"core_hours": 254.94, "card_hours": 0.07}, "ωB97M-V": {"core_hours": 353.61, "card_hours": 0.01}, "searches, and other runs": {"core_hours": 537.95, "card_hours": 0.44}}}